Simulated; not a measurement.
{"formula": "ZnIn2S4", "space_group": "P-3m1", "property": "electric field gradients and quadrupole couplings", "method": {"name": "r²SCAN+rVV10", "program": "dft", "known_error": "In our tests on 74 crystals, 83 quadrupole couplings of various elements lay typically 10% from the measured ones, and within 25% four times in five, though small ones can be far off."}, "notes": ["The gradients are for atoms at rest. Vzz is the tensor's principal value of largest size. A coupling is the size of eQVzz/h, for the isotope's tabulated quadrupole moment Q (Stone, IAEA, INDC(NDS)-0833, 2021). A site's number counts its element's sites in the structure's order.", "Spin–orbit coupling is left out, which can move the gradients at and beside In. In our tests it moved some heavy elements' by next to nothing, and Bi's in Bi₂Se₃ by over half.", "The remaining notes are on the crystal's structure and ground state.", "A real form can lie above another if it is made at high pressure or temperature. DFT can also misrank two forms, as r²SCAN puts rutile above anatase, and hcp Co above bcc."], "caution": "The crystal's structure or ground state is in some doubt; see the notes after the results.", "values": {"sites": {"Zn": {"Vzz_1e21_V_per_m2": 5.22, "asymmetry": 0.0, "isotope": "67Zn", "quadrupole_coupling_size_MHz": 15.4, "highest_NQR_line_MHz": 4.62}, "In1": {"Vzz_1e21_V_per_m2": 8.35, "asymmetry": 0.0, "Vzz_axis": "along c", "isotope": "115In", "quadrupole_coupling_size_MHz": 156, "highest_NQR_line_MHz": 26.0}, "In2": {"Vzz_1e21_V_per_m2": -10.2, "asymmetry": 0.0, "Vzz_axis": "along c (towards a neighbouring S)", "isotope": "115In", "quadrupole_coupling_size_MHz": 191, "highest_NQR_line_MHz": 31.9}, "S1": {"Vzz_1e21_V_per_m2": -5.66, "asymmetry": 0.0, "isotope": "33S", "quadrupole_coupling_size_MHz": 9.5, "highest_NQR_line_MHz": 4.75}, "S2": {"Vzz_1e21_V_per_m2": -5.4, "asymmetry": 0.0, "isotope": "33S", "quadrupole_coupling_size_MHz": 9.07, "highest_NQR_line_MHz": 4.53}, "S3": {"Vzz_1e21_V_per_m2": 11.6, "asymmetry": 0.0, "isotope": "33S", "quadrupole_coupling_size_MHz": 19.4, "highest_NQR_line_MHz": 9.72}, "S4": {"Vzz_1e21_V_per_m2": -4.4, "asymmetry": 0.0, "isotope": "33S", "quadrupole_coupling_size_MHz": 7.38, "highest_NQR_line_MHz": 3.69}}}, "structure": {"cell": {"a": 3.883, "c": 24.776}, "sites": [["Zn", "2d", "1/3", "2/3", 0.0421], ["In", "2c", 0, 0, 0.2316], ["In", "2d", "1/3", "2/3", 0.6068], ["S", "2d", "1/3", "2/3", 0.1835], ["S", "2d", "1/3", "2/3", 0.4388], ["S", "2d", "1/3", "2/3", 0.703], ["S", "2d", "1/3", "2/3", 0.9384]], "relaxed_in": "r²SCAN+rVV10", "starting_structure": "a measured one from the Crystallography Open Database"}, "ground_state": {"method": "r²SCAN+rVV10", "program": "dft", "energy_above_hull_meV_per_atom": 83, "magnetic_order": "none"}, "notes_on_the_results": {"notes": ["By Löwdin's projections, In1's p orbital along the axis of Vzz holds 0.49 electrons, and the two across it 0.52 each on average; In2's p orbital along the axis of Vzz holds 0.55 electrons, and the two across it 0.48 each on average. These counts move charge from anions to cations, so they compare only between sites with like neighbours, and to about 0.03 electron. In our tests an imbalance of under 0.2 electron followed the gradient poorly.", "The remaining notes are on the crystal's structure and ground state.", "The crystal's relaxation moved far from the starting structure.", "The crystal lies 83 meV per atom above another structure of this formula, one from the Materials Project in space group Fd-3m.", "At its size, the gap in r²SCAN+rVV10 is typically 20 to 40% too narrow, by our tests, and can be under half the real one."]}, "run_times": {"this_property": ["r²SCAN+rVV10 single point with electric field gradients (14 atoms, 144 k-points): 20 s on 4 vCPUs (AMD EPYC).", "r²SCAN+rVV10 single point (14 atoms, 144 k-points): 26 s on 4 vCPUs (AMD EPYC).", "Together these used 3.1 vCPU-minutes."]}}